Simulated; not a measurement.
{"formula": "KCON5", "space_group": "P2_1/c", "property": "electric field gradients and quadrupole couplings", "method": {"name": "r²SCAN", "program": "dft", "known_error": "In our tests on 74 crystals, 83 quadrupole couplings of various elements lay typically 10% from the measured ones, and within 25% four times in five, though small ones can be far off."}, "notes": ["The gradients are for atoms at rest. Vzz is the tensor's principal value of largest size. A coupling is the size of eQVzz/h, for the isotope's tabulated quadrupole moment Q (Stone, IAEA, INDC(NDS)-0833, 2021). A site's number counts its element's sites in the structure's order.", "The remaining notes are on the crystal's structure and ground state.", "The gap in r²SCAN is typically 20 to 30% too narrow, by our tests."], "caution": "Some of these results are doubtful; see the notes after them.", "values": {"sites": {"K": {"Vzz_1e21_V_per_m2": 2.01, "asymmetry": 0.29, "isotope": "39K", "quadrupole_coupling_size_MHz": 2.93, "highest_NQR_line_MHz": 1.48}, "C": {"Vzz_1e21_V_per_m2": 1.12, "asymmetry": 0.13}, "O": {"Vzz_1e21_V_per_m2": 25.4, "asymmetry": 0.37, "isotope": "17O", "quadrupole_coupling_size_MHz": 15.7, "highest_NQR_line_MHz": 4.6}, "N1": {"Vzz_1e21_V_per_m2": -10.1, "asymmetry": 0.02, "Vzz_axis": "at 61° to its shortest bond (to N)", "isotope": "14N", "quadrupole_coupling_size_MHz": 5.01, "highest_NQR_line_MHz": 3.78}, "N2": {"Vzz_1e21_V_per_m2": 7.9, "asymmetry": 0.87, "Vzz_axis": "at 44° to its shortest bond (to N)", "isotope": "14N", "quadrupole_coupling_size_MHz": 3.9, "highest_NQR_line_MHz": 3.78}, "N3": {"Vzz_1e21_V_per_m2": -8.73, "asymmetry": 0.53, "Vzz_axis": "at 57° to its shortest bond (to N)", "isotope": "14N", "quadrupole_coupling_size_MHz": 4.32, "highest_NQR_line_MHz": 3.81}, "N4": {"Vzz_1e21_V_per_m2": -8.26, "asymmetry": 0.47, "Vzz_axis": "at 63° to its shortest bond (to N)", "isotope": "14N", "quadrupole_coupling_size_MHz": 4.08, "highest_NQR_line_MHz": 3.54}, "N5": {"Vzz_1e21_V_per_m2": -3.92, "asymmetry": 0.87, "Vzz_axis": "at 89° to its shortest bond (to O)", "isotope": "14N", "quadrupole_coupling_size_MHz": 1.94, "highest_NQR_line_MHz": 1.88}}}, "structure": {"cell": {"a": 4.175, "b": 12.656, "c": 7.983, "beta": 94.68}, "sites": [["K", "4e", 0.1027, 0.2334, 0.4685], ["C", "4e", 0.2993, 0.5053, 0.66], ["O", "4e", 0.4424, 0.6789, 0.7565], ["N", "4e", 0.0639, 0.5376, 0.5445], ["N", "4e", 0.3077, 0.0262, 0.6455], ["N", "4e", 0.3504, 0.5753, 0.1792], ["N", "4e", 0.4118, 0.0908, 0.2024], ["N", "4e", 0.4718, 0.578, 0.7554]], "relaxed_in": "r²SCAN", "starting_structure": "a calculated one from the Materials Cloud three-dimensional crystals database, as copied in the data set Massive Atomic Diversity"}, "ground_state": {"method": "r²SCAN", "program": "dft", "energy_above_hull_meV_per_atom": 569, "magnetic_order": "none"}, "notes_on_the_results": {"notes": ["By Löwdin's projections, N1's p orbital along the axis of Vzz holds 1.56 electrons, and the two across it 1.08 each on average; N3's p orbital along the axis of Vzz holds 1.48 electrons, and the two across it 1.06 each on average; N4's p orbital along the axis of Vzz holds 1.54 electrons, and the two across it 1.13 each on average. These counts move charge from anions to cations, so they compare only between sites with like neighbours, and to about 0.03 electron. In our tests such counts followed large changes of a gradient, but not always those of about 10%.", "Where the asymmetry is near 1, Vzz's sign and axis say little."]}, "run_times": {"this_property": ["r²SCAN single point with electric field gradients (32 atoms, 108 k-points): 13 s on 16 vCPUs (Intel Xeon).", "r²SCAN single point (32 atoms, 108 k-points): 23 s on 16 vCPUs (Intel Xeon).", "Together these used 9.6 vCPU-minutes."]}}